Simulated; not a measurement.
{"formula": "Cs3PaTe8", "space_group": "I-42m", "property": "Bader charges", "method": {"name": "r²SCAN+rVV10, with Bader's analysis of the density", "program": "our DFT code", "known_error": "In our tests on over 100 crystals, our DFT code's and VASP's mean charges of an element differed by 0.01 e in the median, and by about 0.3 e at most, in perchlorates, where our DFT code's match a calculation with all the electrons."}, "notes": ["Sites are numbered by element in the order of the structure's list, and are given only where an element's atoms differ by 0.05 e or more.", "A Bader charge is not an oxidation state: in a salt it's usually smaller, and in an alloy it also counts how the atoms share the space.", "Our own script averages the atoms' charges, and gives any maximum of the density on a bond between two like atoms of a non-metal or metalloid to those atoms.", "The values leave out spin–orbit coupling.", "The remaining notes are on the crystal's structure and ground state.", "Few compounds of Pa have been made, so a missing competing phase is likelier than usual.", "Without spin–orbit coupling, a narrow gap in r²SCAN+rVV10 of a compound of Sb, Te, Hg or Tl can be too wide as well as too narrow.", "With spin–orbit coupling a gap in r²SCAN+rVV10 is usually too narrow, so it needn't be nearer the real one than the gap without."], "values": {"mean_charges_e": {"Cs": 0.79, "Pa": 1.85, "Te": -0.53}, "charges_of_unlike_sites_e": {"Te1": -0.56, "Te2": -0.5}, "mean_basin_volumes_Å3": {"Cs": 40.8, "Pa": 21.4, "Te": 47.6}}, "structure": {"cell": {"a": 9.763, "c": 11.075}, "sites": [["Cs", "2a", 0, 0, 0], ["Cs", "4d", 0, 0.5, 0.25], ["Pa", "2b", 0, 0, 0.5], ["Te", "8i", 0.1377, 0.1377, 0.2852], ["Te", "8i", 0.2254, 0.2254, 0.5089]], "relaxed_in": "r²SCAN+rVV10", "starting_structure": "a calculated one from the Alexandria database"}, "ground_state": {"method": "r²SCAN+rVV10", "program": "our DFT code", "energy_above_hull_meV_per_atom": 24, "magnetic_order": "none"}, "run_times": {"this_property": ["Our DFT code, r²SCAN+rVV10 single point with Bader charges (12 atoms, 72 k-points): 35 s on 4 vCPUs (AMD EPYC)."]}}